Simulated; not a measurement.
{"formula": "ScInS2", "space_group": "R-3m", "property": "point defect", "of": {"defect": "Ni on Sc's site"}, "method": {"name": "DD-RSH-CAM supercell at one k-point, with the atoms held where r²SCAN left them after a search in PBEsol, and corrected for its size", "program": "VASP 6.6.1, with our DFT code for the band gap and the permittivities, and pydefect 0.10.1 for the correction", "known_error": "Only four levels of V to Ni in semiconductors were checked, which were 0.5 eV from measured ones on average and up to 1.2."}, "notes": ["Charges from +1 to −3 were calculated, in a supercell of 48 atoms whose images lie 10.8 Å apart. There, at one mean-value k-point, away from Γ, VASP relaxed 26 defect structures with PBEsol, and then, with r²SCAN, the best at each charge that the defect held. A relaxation stops, often at its first step in the second functional, once it is predicted to gain under 4 meV more in the first or 8 meV in the second, and that gain is counted. One that runs out of steps may have up to 50 meV left. The size correction (after Kumagai and Oba) uses a static permittivity of 44 to 119 by axis.", "Where Ni has a partly filled d or f shell, its levels are less sure, since its structures and spins come from semilocal functionals, and a hybrid too can misplace such a shell.", "Only the nearest neighbours are listed, so longer bonds may be left out."], "caution": "Some of these results are doubtful; see the notes after them.", "values": {"host_band_gap_eV": 0.88, "stable_charges": [0, -1], "further_charges_may_be_stable": true, "transition_levels": [{"charges": "0/-1", "above_valence_band_eV": null, "below_conduction_band_eV": null}]}, "structure": {"cell": {"a": 3.753, "c": 22.289}, "sites": [["Sc", "3a", 0, 0, 0], ["In", "3b", 0, 0, 0.5], ["S", "6c", 0, 0, 0.2691]], "relaxed_in": "r²SCAN", "starting_structure": "a calculated one from the Alexandria database"}, "ground_state": {"method": "r²SCAN", "program": "our DFT code", "energy_above_hull_meV_per_atom": 49, "magnetic_order": "none"}, "notes_on_the_results": {"notes": ["VASP then ran DD-RSH-CAM on five of the defect's structures and on the perfect cell, with the atoms held. Those are the states that were stable in r²SCAN or might become so, with any other spin that lay lowest in PBEsol but that neither of the two could hold, and the hybrid hasn't tested any other charge. The valence-band top is the perfect cell's highest level, moved by r²SCAN's step from its k-point to the true top, and the gap of 0.9 eV is DD-RSH-CAM's by our DFT code. DD-RSH-CAM's share of exact exchange falls from 100% at short range to 10% at long range, which is the inverse of the crystal's electronic permittivity, and is half way between at 0.4 Å.", "As the Fermi level rises through the gap, the defect's charge goes from 0 to −1. (0/−1) isn't settled: at a charge of 0, a further hole may well be held like the one before it, but this method can't show by how much. It isn't known whether the defect can turn positive.", "Counting from the valence-band top, the study from r²SCAN's energies, in HSE06's gap of 0.8 eV, has (0/−1) not settled; (−1/−3) at 0.34 eV. That puts (−1/−3) 0.49 eV below HSE06's conduction-band bottom.", "At a charge of −1, with two unpaired electrons and 93% of the atoms' spin on one Ni, it has 6 S at 2.46 to 2.69 Å, where Sc had 6 S at 2.60 Å.", "In DD-RSH-CAM some of the charge is in a band at a charge of 0, so that state is left out.", "These further numbers aren't settled. A state at a charge of 0 isn't counted, since some of the charge is in a band. If it is counted, then by DD-RSH-CAM's own states, at 0, −1, −2 and −3, (0/−1) lies 0.88 eV inside the valence band. The energy of so spread a hole depends on the cell. At its one k-point, the perfect crystal's highest filled level lies 0.56 eV below the valence-band top, and the hole gains up to 0.19 eV by exchange with itself.", "The remaining notes are on the crystal's structure and ground state.", "Another structure of this formula, one built by analogy with a form of TlScS₂, in space group P6_3/mmc, lies 7 meV per atom below the crystal.", "At its size, the gap in r²SCAN is typically 20 to 40% too narrow, by our tests, and can be under half the real one."]}, "run_times": {"this_property": ["Our DFT code, r²SCAN DFPT permittivity and Born charges with their ground state (4 atoms, 196 k-points, further k-points of its own for the field's response): 33 s on 4 vCPUs (AMD EPYC).", "Our DFT code, RPA@r²SCAN dielectric matrix at one q-point with its ground state (4 atoms, 4 k-points, 814 empty bands, 150 eV screening cutoff): 10 s on 4 vCPUs (Intel Xeon).", "Our DFT code, DD-RSH-CAM single point (4 atoms, 196 k-points): 32 s on 16 vCPUs (Intel Xeon).", "Our DFT code, DD-RSH-CAM's screened stand-in single point with band energies (4 atoms, 196 k-points, bands at 2 k-points): 21 s on 16 vCPUs (AMD EPYC).", "Our DFT code, r²SCAN single point, 2 runs (4 atoms): 4 s (100 k-points) and 4 s (400 k-points) on 4 vCPUs (Intel Xeon).", "Our DFT code, HSE06 single point with band energies (4 atoms, 196 k-points, bands at 2 k-points): 23 s on 16 vCPUs (Intel Xeon).", "Our DFT code, r²SCAN single point with band energies (4 atoms, 256 k-points, bands at 4 k-points): 4 s on 4 vCPUs (Intel Xeon).", "Our DFT code, r²SCAN DFPT Γ-point phonons, permittivity and Born charges with their ground state (4 atoms, 196 k-points, further k-points of its own for the field's response): 45 s on 4 vCPUs (Intel Xeon).", "Our DFT code, r²SCAN DFPT Γ-point phonons with their ground state (4 atoms, 722 k-points): 26 s on 16 vCPUs (Intel Xeon).", "pydefect, finite-size charge corrections, 35 runs: 2 to 3 s each on 4 vCPUs, summing to 83 s.", "Its runs, timed or not, include those on the perfect crystal, and the semilocal search for the defect's structures."]}}